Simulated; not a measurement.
{"subject": "Diffusion of one Ir adatom on Si(100)-(2×1), with one H on each dimer atom", "series": ["Adatoms on Si(100)-(2×1), with one H on each dimer atom, in which the adatom changes"], "substrate": "The cell has H₂₄Si₅₆ and one adatom, in 10.87 × 10.87 Å at 90°, and is 25.8 Å high. The slab was cut from the bulk crystal, with 7 atomic layers and an H-capped back. The lowest 2 layers and their H are held. Its lattice constants are r²SCAN+rVV10's. This is the flat monohydride, whereas a wafer that was last cleaned in HF is rougher and richer in H. The clean slab was relaxed in each semilocal method, also from one random shake, which found nothing lower by over 0.02 eV.", "method": {"r²SCAN+rVV10": "Plane-wave PAW in the DFT code, with a cutoff of 570 eV (the middle of a smooth one), 2 × 2 k-points shifted off Γ, Gaussian smearing of 0.01 eV extrapolated to zero, and a dipole correction. Spin is collinear, with a free moment. Each site and saddle is converged to 0.03 eV/Å on DFT's own forces, and each saddle's DFT curvature along its path is negative or nearly zero, unless a doubt says otherwise. Forces had an SCF tolerance of 1e-6 eV an atom, which is looser than the default. Each energy had the default, and the program's search for lower electronic states.", "rev-vdW-DF2": "Converged in the same way in the same cell, with a cutoff of 510 eV. r²SCAN+rVV10's points didn't give its barriers, so it had a search of its own, from those paths.", "PBEsol": "Converged in the same way in the same cell, with a cutoff of 510 eV. Its points began at r²SCAN+rVV10's, and it had no search of its own for other sites or paths.", "HSE06+D3(BJ)": "Single points on r²SCAN+rVV10's structures, at 510 eV, with the search for lower electronic states. D3 has its published weights, under which its coefficients can jump along a path, so the barriers are HSE06's without it. Only each route's highest saddle was repeated.", "search": "The learned potential PET-MAD-S v1.6.0, corrected to this case's 254 r²SCAN+rVV10 points, proposed the structures. From 15 unlike places it found 24 sites and traced 148 paths between sites. Exchange with the surface's atoms isn't covered. Every energy here is DFT's, but which sites a saddle joins, and the stability of each point in other directions, rest on that corrected potential. Two uncorrected potentials also relaxed starts on and between the surface's caps. DFT tried 2 proposals of theirs, which gave no site under the lowest until then. Routes that stop at a minimum beneath the surface weren't sought.", "left_out": "The energies have no zero-point or thermal part, and no spin–orbit coupling. The cell is neutral, and the surface has no defects but those named."}, "known_errors": ["Against 87 measured barriers on flat faces, mostly of metals, r²SCAN+rVV10's median error is 26% (0.08 eV), more often too high than too low, which misses our mark of 20%. Between cases that share an adatom or a substrate and differ by over 0.1 eV, it has the right order in 169 of 186 pairs, with a mean error of 47% of the mean difference. The measurements have errors too, and those of different laboratories sometimes differ severalfold. Only 9 of them aren't on metals (Ge(001), Si(001), TiO2(110), graphene), and there the median error is 31% (0.09 eV), or 26% in PBEsol.", "Against 26 measured adsorption energies of metal atoms, nearly all on metals, r²SCAN+rVV10's median error is 26% (0.53 eV; always guessing the measured median gives 15%), and it binds too strongly in 21. That misses our mark of 10%.", "A harder search from other starts, begun on another potential, was made for 19 random cases of this sort (4 slower ones, on the less symmetric faces above all, had not ended, and may do worse). It changed 1 of 18 barriers by over 0.03 eV (+0.12 eV), and 3 more had a value in only one of the searches. Rearranged structures are only met by chance, and it met one over 0.1 eV below the usual search's lowest in 4 of those cases. In one its lowest site was 0.1 eV (3%) lower.", "Thicker or wider slabs of this sort weren't tried with an adatom."], "meanings": "An adsorption energy is from the clean slab and the free atom, and is negative where the atom binds. A barrier for hopping is the highest saddle on the lowest route that was found from the adatom's lowest site to a copy of it, less that site's energy. A structure counts as rearranged, and not as a site, if an atom of the slab has left its place, or if the adatom lies over 2 Å below where it would touch the slab from above (by covalent radii). Hydrogen isn't counted in that height, and at a site the hydrogens may have turned, and one may have left its atom, by up to 4.2 Å.", "doubts": ["Some of these results are doubtful; see the notes after them."], "energies_eV": {"barrier for hopping, in the easiest direction": {"r²SCAN+rVV10": 1.075, "rev-vdW-DF2": 1.006, "PBEsol": 0.977, "HSE06": 1.046}, "barrier for hopping, in any other direction": {"r²SCAN+rVV10": 1.377, "PBEsol": 1.202, "HSE06": 1.403}, "adsorption energy": {"r²SCAN+rVV10": -5.804, "rev-vdW-DF2": -5.884, "PBEsol": -6.762, "HSE06+D3(BJ)": -5.354}, "adsorption energy in a structure with a surface bond to H opened": {"r²SCAN+rVV10": -4.96, "rev-vdW-DF2": -5.165, "PBEsol": -5.963}}, "not_found": ["The barrier for hopping in any other direction isn't given in rev-vdW-DF2, as rev-vdW-DF2's lowest route misses r²SCAN+rVV10's saddle, though it converged that at 1.09 eV. That route's top lies 1.25 eV above the site."], "agreement_between_methods": ["The barrier for hopping spans 0.098 eV among these 4 methods, or 10% of their mean size.", "The adsorption energy spans 1.408 eV among these 4 methods, or 24% of their mean size.", "The adsorption energy in a structure with a surface bond to H opened spans 1.003 eV among these 3 methods, or 19% of their mean size.", "They agree on the sign of each energy that more than one of them gives."], "routes_in_r²SCAN+rVV10": {"barrier for hopping, in the easiest direction": "The route runs along the dimer rows. On the corrected potential the route has 9 moves, of 0.1, 0.2, 0.2, 0.1, 3.3, 0.1, 0.2, 0.2 and 0.1 Å, and advances by (2.7, 2.7) Å. A move of under 0.3 Å is the surface's own rearrangement, such as a dimer's flip.", "barrier for hopping, in any other direction": "The route runs across the dimer rows. On the corrected potential the route has 4 moves, of 4.0, 3.6, 0.1 and 0.2 Å, and advances by (-5.4, 5.4) Å. A move of under 0.3 Å is the surface's own rearrangement, such as a dimer's flip."}, "sites_and_saddles_in_r²SCAN+rVV10": {"lowest site": {"nearest_neighbours_A": "1 Si at 2.29, 2 Si at 2.42, 3 Si at 2.47, 1 Si at 2.49", "height_over_the_clean_slab's_outermost_atom_A": -1.77, "most_displaced_atom_of_the_slab": "Si, by 1.05 Å, with its neighbours 2 Si at 2.30, 1 Si at 2.34, 1 Ir at 2.49 Å", "adatom's_Bader_charge_e": -1.87, "adatom's_Hirshfeld_moment_muB": 0.28, "cell's_moment_muB": 1.0, "highest_filled_and_lowest_empty_level_at_the_sampled_k_points_from_the_vacuum_eV": {"r²SCAN+rVV10": [-4.93, -4.53], "HSE06+D3(BJ)": [-5.08, -4.34]}, "atoms_around_the_adatom_A": "Ir 0.00 0.00 0.00; Si -0.25 0.25 -2.27; Si -0.36 -2.34 0.51; Si 2.34 0.36 0.51; Si 0.18 2.43 0.43; Si -2.43 -0.19 0.43; Si -1.67 1.67 -0.75; Si 1.75 -1.75 -0.18; H 2.66 0.53 1.96; H -0.54 -2.66 1.96; H -0.06 2.83 1.85; H -2.83 0.05 1.85; Si 1.24 1.44 -3.61; Si -1.44 -1.24 -3.61"}, "saddle of the hop in the easiest direction": {"energy_over_the_lowest_site_eV": 1.075, "nearest_neighbours_A": "1 H at 1.59, 1 Si at 2.19, 1 Si at 2.31, 1 Si at 2.39", "height_over_the_clean_slab's_outermost_atom_A": -1.08, "most_displaced_atom_of_the_slab": "H, by 2.21 Å, with its neighbours 1 Ir at 1.59 Å", "adatom's_Bader_charge_e": -1.52, "adatom's_Hirshfeld_moment_muB": 0.35, "cell's_moment_muB": 1.0, "highest_filled_and_lowest_empty_level_at_the_sampled_k_points_from_the_vacuum_eV": {"r²SCAN+rVV10": [-5.1, -4.88], "HSE06+D3(BJ)": [-5.32, -4.7]}, "adatom's_rough_share_of_the_motion_along_the_path": 0.35, "atoms_around_the_adatom_A": "Ir 0.00 0.00 0.00; H -0.67 0.35 1.40; Si 2.13 -0.44 0.25; Si -0.93 2.11 -0.15; Si 0.13 -1.78 -1.59; Si -2.45 0.88 -1.51; Si -1.66 -2.61 -0.30; Si -1.17 -0.45 -3.00; H -1.63 2.84 0.94; Si 2.90 1.01 -1.52; H -1.32 -3.06 1.08; Si -3.37 -0.92 -0.30; Si 0.26 3.60 -1.52; H -3.76 -0.56 1.09; Si 1.51 2.23 -2.96"}, "saddle of the hop in another direction": {"energy_over_the_lowest_site_eV": 1.377, "place": "beneath the surface", "nearest_neighbours_A": "1 Si at 2.18, 1 Si at 2.32, 1 Si at 2.34, 1 Si at 2.37", "height_over_the_clean_slab's_outermost_atom_A": -2.04, "most_displaced_atom_of_the_slab": "Si, by 1.59 Å, with its neighbours 1 Ir at 2.18 Å", "adatom's_Bader_charge_e": -2.18, "adatom's_Hirshfeld_moment_muB": 0.22, "cell's_moment_muB": 1.0, "highest_filled_and_lowest_empty_level_at_the_sampled_k_points_from_the_vacuum_eV": {"r²SCAN+rVV10": [-4.72, -4.51], "HSE06+D3(BJ)": [-4.88, -4.38]}, "adatom's_rough_share_of_the_motion_along_the_path": 0.43, "atoms_around_the_adatom_A": "Ir 0.00 0.00 0.00; Si 2.03 -0.79 0.13; Si -1.46 -1.49 1.00; Si -0.66 0.94 -2.04; Si 1.40 1.69 0.90; Si -1.92 2.19 -0.52; Si -2.91 0.40 0.72; H 1.91 1.57 2.30; Si -0.28 3.35 0.71; H -1.45 -1.99 2.41; Si 2.21 -1.94 -1.92; Si -2.12 -3.13 -0.55; Si -1.99 -0.47 -3.34; H -3.31 0.92 2.07; Si 3.26 2.32 -0.49; Si 0.74 2.23 -3.36"}, "other site 1": {"energy_over_the_lowest_site_eV": 0.022, "nearest_neighbours_A": "1 Si at 2.24, 4 Si at 2.45, 2 Si at 2.51", "height_over_the_clean_slab's_outermost_atom_A": -1.82, "most_displaced_atom_of_the_slab": "Si, by 0.88 Å", "adatom's_Hirshfeld_moment_muB": 0.33, "cell's_moment_muB": 1.0, "highest_filled_and_lowest_empty_level_at_the_sampled_k_points_from_the_vacuum_eV": {"r²SCAN+rVV10": [-4.93, -4.45]}, "atoms_around_the_adatom_A": "Ir 0.00 0.00 0.00; Si 0.01 -0.01 -2.24; Si -2.37 -0.29 0.55; Si 0.29 2.37 0.55; Si -0.28 -2.37 0.55; Si 2.37 0.28 0.55; Si 1.77 -1.77 -0.28; Si -1.77 1.77 -0.25; H -0.37 -2.70 2.00; H 2.70 0.37 2.00; H 0.39 2.70 2.00; H -2.70 -0.39 2.00; Si -1.34 -1.36 -3.58; Si 1.36 1.34 -3.58"}, "other site 2": {"energy_over_the_lowest_site_eV": 0.249, "nearest_neighbours_A": "2 Si at 2.26, 2 Si at 2.42, 3 Si at 2.43", "height_over_the_clean_slab's_outermost_atom_A": -1.71, "most_displaced_atom_of_the_slab": "H, by 0.32 Å", "adatom's_Hirshfeld_moment_muB": 0.14, "cell's_moment_muB": 1.0, "highest_filled_and_lowest_empty_level_at_the_sampled_k_points_from_the_vacuum_eV": {"r²SCAN+rVV10": [-4.63, -4.35]}, "atoms_around_the_adatom_A": "Ir 0.00 0.00 0.00; Si 1.41 -1.42 -1.04; Si -1.43 1.43 -1.02; Si 2.28 0.58 0.56; Si -0.57 -2.29 0.56; Si -2.30 -0.55 0.55; Si 0.55 2.30 0.55; Si -0.01 0.01 -2.43; H 2.87 0.14 1.86; H -0.14 -2.87 1.86; H -2.88 -0.11 1.85; H 0.11 2.88 1.85; Si 1.35 1.36 -3.72; Si -1.36 -1.35 -3.72"}, "structure with a surface bond to H opened": {"found": "Apart from the search, by a relaxation that began with the atom inside such a bond. Here one Si–H bond has gone from 1.49 to 2.81 Å, with that H 1.63 Å from the adatom. Any other method relaxed this structure.", "nearest_neighbours_A": "1 H at 1.63, 1 H at 1.83, 1 Si at 2.25, 1 Si at 2.27, 1 Si at 2.29", "height_over_the_clean_slab's_outermost_atom_A": -0.46, "most_displaced_atom_of_the_slab": "H, by 1.64 Å, with its neighbours 1 Ir at 1.63 Å", "adatom's_Hirshfeld_moment_muB": 0.25, "atoms_around_the_adatom_A": "Ir 0.00 0.00 0.00; H 0.19 0.83 1.39; H -1.24 -1.20 0.63; Si 1.92 0.83 -0.82; Si -0.80 -1.96 -0.83; Si -0.02 0.04 -2.29; Si 3.62 -0.86 -0.89; Si 0.88 -3.65 -0.88; Si -1.44 1.45 -3.48; Si 1.33 -1.31 -3.63"}}, "in_the_other_searches": {"rev-vdW-DF2": {"lowest site": {"nearest_neighbours_A": "1 Si at 2.31, 2 Si at 2.42, 2 Si at 2.49, 1 Si at 2.51, 1 Si at 2.53", "size_of_the_adatom's_moment_muB": 0.26}, "saddle of the easiest hop": {"nearest_neighbours_A": "1 Si at 2.26, 1 Si at 2.28, 1 Si at 2.41, 1 Si at 2.43, 1 Si at 2.45", "size_of_the_adatom's_moment_muB": 0.25}}}, "clean_surface": {"band_edges_on_a_Γ_centred_2x2_mesh_from_the_vacuum_eV": {"r²SCAN+rVV10": [-5.19, -3.77], "HSE06+D3(BJ)": [-5.43, -3.59]}, "the_same_at_the_k_points_of_the_adatom's_runs,_which_can_miss_the_edges": {"r²SCAN+rVV10": [-5.24, -3.56], "HSE06+D3(BJ)": [-5.49, -3.37]}}, "free_atom": {"moment_muB": {"r²SCAN+rVV10": 3.0, "rev-vdW-DF2": 3.0, "PBEsol": 3.0, "HSE06+D3(BJ)": 3.0}}, "notes_on_the_results": {"doubts": ["The search's lowest site opens no bond of the surface's caps. A separate start, with the atom inside one of the surface's bonds to H, ended with one Si–H bond open, 0.84 eV higher in r²SCAN+rVV10. That is only a local minimum, and the search itself converged a lower one with such a bond open, 0.64 eV above its lowest site.", "The search in rev-vdW-DF2 ended with a site or path that DFT hadn't converged and that might change a barrier.", "The search met a structure in which the atom has gone beneath the surface, or displaced or reacted with its atoms, and which is 0.04 eV lower in rev-vdW-DF2. So any barriers are those of a metastable adatom, and the barrier to that structure, which wasn't calculated, may be lower.", "In rev-vdW-DF2 a path between sites that is lower than the hop leads down into a rearranged structure, on the corrected potential. It wasn't counted as a hop, so the atom may well sink or react before it hops, and no rates are given.", "At the lowest site the atom lies within the top layers, with six or more of their atoms around it, so it is no ordinary adatom.", "At the saddle of the hop in the easiest direction one Si–H bond has gone from 1.49 to 3.13 Å, with that H 1.59 Å from the adatom. So that barrier is of a move that breaks or stretches such a bond, and only the corrected potential says that it's remade afterwards.", "The saddle of the hop in another direction lies beneath the surface."]}, "run_times": ["r²SCAN+rVV10 relaxation of a clean slab (80 atoms): 49 s on 16 vCPUs (AMD EPYC).", "search for sites and paths on the learned potential PET-MAD-S v1.6.0 (81 atoms): 1,939 s on 8 vCPUs (Intel Xeon).", "r²SCAN+rVV10 single points that steer the search in the DFT code, 70 runs (81 atoms): 41 to 442 s each on 16 vCPUs (AMD EPYC, AMD EPYC 9755, Intel Xeon, Intel Xeon 6975P-C).", "search for sites and paths on the learned potential PET-MAD-S v1.6.0, corrected to the DFT points so far, 28 runs (81 atoms): 2,187 to 13,865 s each on 16 vCPUs (AMD EPYC, Intel Xeon).", "r²SCAN+rVV10 points that settle a minimum, and its search for lower states, in the DFT code, 6 runs (81 atoms): 244 to 2,148 s each on 16 vCPUs (AMD EPYC, Intel Xeon).", "r²SCAN+rVV10 points that settle a saddle, and its search for lower states, in the DFT code, 15 runs (81 atoms): 161 to 1,738 s each on 16 vCPUs (AMD EPYC, Intel Xeon, Intel Xeon 6975P-C).", "search for sites between the caps, on the learned potential PET-MAD-S v1.6.0 (81 atoms): 122 s on 16 vCPUs (AMD EPYC).", "search for sites between the caps, on the learned potential PET-OMat-S v1.0.0 (81 atoms): 70 s on 16 vCPUs (Intel Xeon).", "r²SCAN+rVV10 single point of a clean slab, with the search for lower states, in the DFT code (80 atoms): 94 s on 16 vCPUs (Intel Xeon).", "r²SCAN+rVV10 states of a free atom in the DFT code (1 atoms): 242 s on 8 vCPUs (AMD EPYC).", "r²SCAN+rVV10 single point of a clean slab, for its band edges, in the DFT code (80 atoms): 6 s on one H200.", "r²SCAN+rVV10 points that settle a minimum, and its search for lower states, in the DFT code, 2 runs (81 atoms): 52 to 96 s each on one H100.", "rev-vdW-DF2 relaxation of a clean slab, 2 runs (80 atoms): 25 to 51 s each on 16 vCPUs (AMD EPYC).", "rev-vdW-DF2 points that settle a minimum, and its search for lower states, in the DFT code, 3 runs (81 atoms): 42 to 69 s each on one H100.", "PBEsol relaxation of a clean slab, 2 runs (80 atoms): 16 to 35 s each on 16 vCPUs (AMD EPYC).", "PBEsol points that settle a minimum, and its search for lower states, in the DFT code (81 atoms): 34 s on one H100.", "rev-vdW-DF2 single point of a clean slab, with the search for lower states, in the DFT code (80 atoms): 38 s on 16 vCPUs (AMD EPYC).", "rev-vdW-DF2 states of a free atom in the DFT code (1 atoms): 81 s on 8 vCPUs (AMD EPYC).", "rev-vdW-DF2 points that settle a saddle, and its search for lower states, in the DFT code, 17 runs (81 atoms): 126 to 848 s each on 16 vCPUs (AMD EPYC, AMD EPYC 9755, Intel Xeon, Intel Xeon 6975P-C).", "rev-vdW-DF2 points that settle a minimum, and its search for lower states, in the DFT code, 8 runs (81 atoms): 108 to 719 s each on 16 vCPUs (AMD EPYC, AMD EPYC 9755, Intel Xeon, Intel Xeon 6975P-C).", "rev-vdW-DF2 single points that steer the search in the DFT code, 67 runs (81 atoms): 62 to 221 s each on 16 vCPUs (AMD EPYC, AMD EPYC 9755, Intel Xeon, Intel Xeon 6975P-C, Intel Xeon Platinum 8375C).", "rev-vdW-DF2 single points that steer the search in the DFT code, 41 runs (81 atoms): 13 to 38 s each on one H100.", "rev-vdW-DF2 points that settle a saddle, and its search for lower states, in the DFT code, 10 runs (81 atoms): 35 to 140 s each on one H100.", "PBEsol single point of a clean slab, with the search for lower states, in the DFT code (80 atoms): 31 s on 16 vCPUs (AMD EPYC).", "PBEsol states of a free atom in the DFT code (1 atoms): 33 s on 8 vCPUs (AMD EPYC).", "PBEsol points that settle a saddle, and its search for lower states, in the DFT code, 2 runs (81 atoms): 124 to 2,044 s each on 16 vCPUs (AMD EPYC, Intel Xeon).", "PBEsol points that settle a minimum, and its search for lower states, in the DFT code, 3 runs (81 atoms): 91 to 354 s each on 16 vCPUs (AMD EPYC, Intel Xeon).", "HSE06+D3(BJ) single point of a clean slab, with the search for lower states, in the DFT code (80 atoms): 23 s on one H200.", "HSE06+D3(BJ) states of a free atom in the DFT code (1 atoms): 86 s on 8 vCPUs (AMD EPYC).", "HSE06+D3(BJ) single point of a clean slab, for its band edges, in the DFT code (80 atoms): 9 s on one H200.", "HSE06+D3(BJ) single points, with the search for lower states, in the DFT code (81 atoms): 73 s on one H100."]}